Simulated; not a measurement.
{"material": "I4/mmm In(001) on P4₂/mnm SnO₂(110)", "family": "metals on semiconductors and insulators", "design": {"substrate": "SnO2", "film": "In", "fit": 1}, "method": "One abrupt interface between two stoichiometric slabs in vacuum, at 0 K, with the film strained to the substrate. Indices are on the axes of each space group's standard setting. Each crystal was relaxed beforehand in r²SCAN+rVV10 in VASP. The learned potential PET-MAD ranked its faces and endings, and with D3 chose the arrangement, and but for magnetic metals and some other magnets set the film's thinning and inner displacements and each slab's far face, which DFT holds as they are. r²SCAN+rVV10 in our DFT code (PAW, 480 eV, dipole correction) relaxed up to 6 Å on each side of the interface, and the same atoms of each slab alone, for up to three pairs of endings. The values are those of the pair with the highest work of separation less the cost of its two cuts, which is the potential's less what the bare slabs gain in DFT. Band edges are those of the unstrained bulk crystals in HSE06, plus any spin–orbit shift from r²SCAN in VASP, lined up by the atoms' potentials in each slab's middle, and followed to the interface along any field there.", "check_against_measurements": {"summary": "The barriers were compared with published measurements on 249 pairs, whatever face was measured and with a pair's two barriers related by its measured gap, and were 0.45 eV off for electrons and 0.53 for holes (root mean square), with the largest misses on wide gaps. Their differences between two substrates under one metal beat predicting none, though for electrons only narrowly without the gaps of over 5 eV, but those between two metals on one substrate didn't: they were 0.44 eV off against 0.38, though 70% of those measured at 0.2 eV or more had the right sign. The works were compared with those of 62 pairs, mostly from liquid drops on ceramics or glass and then raised by 28% (the median by which the solid metals' calculated surface energies exceed their liquids' measured surface tensions), and were 0.76 J/m² too high on average, most of all on nitrides, SiC and diamond, and their differences were worse than predicting none (1.04 against 0.54 J/m²). The dipole is unchecked. Where two metals' barriers were calculated to differ by 0.65 eV or more, the measured difference was typically a third of that, so a ranking of metals is the calculation's, and may not hold in real contacts. The 25 electron barriers that were calculated at 0.6 eV or less, with 1.5 eV or more for holes, were 0.5 eV too low on average. About a fifth of the library was added after this comparison: most of its magnets, ordered alloys and semimetals, every crystal of over 24 atoms, and those with Pr, Nd or a noble gas. Eleven electron barriers with those metals, seven of them Cr's, were then 0.77 eV off, or 0.43 without Cr on BN, which was 2.2 eV too low. Three more were stopped unfinished.", "properties": {"electron barrier": {"bar": "missed, with an error in a change of substrate of 0.63 eV, against a bar of 0.40 and 1.31 for predicting no change", "least_change_taken_as_resolved": "0.65 eV"}, "hole barrier": {"bar": "missed, with an error in a change of substrate of 0.80 eV, against a bar of 0.40 and 1.71 for predicting no change", "least_change_taken_as_resolved": "0.8 eV"}}, "failed": {"a barrier's change between two metals on one substrate": "an error of 0.44 eV, against a bar of 0.40 and 0.38 for predicting no change", "work of separation": "an error in a change of 1.04 J/m², against a bar of 0.45 and 0.54 for predicting no change"}}, "warnings": ["Nothing tests how far the two crystals would react in time, or whether this interface could be grown. Other faces, endings or oxygen contents can give very different values."], "caution": "Some of these results are doubtful; see the notes after them.", "substrate": {"formula": "SnO2", "space_group": "P4_2/mnm", "face": "(110)", "cells_in_the_ending": 1, "outer_planes_before_relaxing": "O, Sn₂O₂ at 1.3 Å, O at 2.6 Å", "on_the_relaxed_bare_face": "each element's outermost atom lies at a depth of 0.0 Å for O and 1.2 Å for Sn", "hse06_gap_eV": 2.85, "r2scan_rvv10_gap_without_spin_orbit_coupling_eV": 1.75, "spin_orbit_coupling_included": true, "bare_ionisation_energy_eV": 9.12, "bare_electron_affinity_eV": 6.27}, "film": {"formula": "In", "space_group": "I4/mmm", "face": "(001)", "cells_in_the_ending": 1, "outer_planes_before_relaxing": "In, In at 2.4 Å", "note": "The lattice lengths are the unstrained crystal's, and the bare levels the strained film's.", "bare_work_function_eV": 4.04}, "fit": "2 cells of In(001) on 1 of SnO₂(110), with [100] along [001], in 21.5 Å² and 46 atoms; the film is strained by +1.6% and −3.1% in the plane and +2.0% along its normal", "values": {"electron_barrier_eV": -0.37, "hole_barrier_eV": 3.23, "work_of_separation_J_per_m2": 1.28, "shortest_distance_across_A": 2.33, "interface_dipole_eV": -1.86}, "standard_errors": {"electron_barrier_eV": 0.37, "hole_barrier_eV": 0.37, "interface_dipole_eV": 0.37}, "definitions": {"electron_barrier_eV": "The substrate's conduction edge less the Fermi level.", "hole_barrier_eV": "The Fermi level less the substrate's valence edge.", "work_of_separation_J_per_m2": "The energy to part the interface into two relaxed slabs, with the film still strained.", "shortest_distance_across_A": "The shortest distance between an atom of the substrate and one of the film.", "interface_dipole_eV": "How far joining raises the film's levels against the substrate's, from where a common vacuum level puts them.", "standard_errors": "Rough allowances for tied endings, a field in a slab, charge in r²SCAN's bands or a semimetal's gap on the k-mesh. They aren't statistical, and leave out the method's own error."}, "search": ["the learned potential PET-MAD, with D3's dispersion, relaxed 32 placings, and has a work of separation of 1.31 J/m² for this one", "SnO₂ ends, before relaxing and in one cell of its face, in O, Sn₂O₂ at 1.3 Å, O at 2.6 Å"], "other_endings": [], "bonding": "shortest distance across 2.33 Å (In–O, the film's atom first); contacts within 1.17 times their covalent radii and 0.7 Å of both atoms' shortest: In–O 9.3 per nm² at 2.33–2.39 Å", "structure": {"cell_A": [[3.205, 0.0, 0.0], [0.0, 6.72, 0.0], [0.0, 0.0, 44.8]], "symbols": "O Sn Sn O O O O Sn Sn O O O O Sn Sn O O O O Sn Sn O O O O Sn Sn O O O O Sn Sn O O O In In In In In In In In In In", "substrate_atoms": 36, "positions_from_the_learned_potential_A": [[3.2, 0.0, 7.15], [3.2, 3.36, 8.58], [1.6, 6.72, 8.31], [1.6, 2.11, 8.32], [1.6, 4.6, 8.32], [0.0, 6.72, 9.76], [3.2, 3.36, 10.58], [3.2, 6.72, 11.81], [1.6, 3.36, 11.89], [1.6, 5.4, 11.85], [1.6, 1.31, 11.85], [0.0, 3.36, 13.15], [0.0, 0.0, 13.9], [0.0, 3.36, 15.21], [1.6, 0.0, 15.21], [1.6, 2.05, 15.21], [1.6, 4.67, 15.21], [0.0, 0.0, 16.51], [0.0, 3.36, 17.26], [0.0, 0.0, 18.57], [1.6, 3.36, 18.57], [1.6, 5.41, 18.57], [1.6, 1.31, 18.57], [0.0, 3.36, 19.87], [0.0, 0.0, 20.62], [3.2, 3.36, 21.89], [1.6, 6.72, 21.91], [1.6, 2.06, 21.97], [1.6, 4.66, 21.94], [3.2, 6.7, 23.24], [0.0, 3.4, 23.97], [0.0, 0.02, 25.27], [1.61, 3.38, 25.23], [1.6, 5.42, 25.35], [1.61, 1.34, 25.24], [0.0, 3.35, 26.63], [0.03, 1.6, 37.65], [1.63, 6.64, 35.27], [0.03, 1.61, 32.9], [1.61, 6.61, 30.64], [0.01, 1.5, 28.11], [0.03, 4.96, 37.65], [1.63, 3.28, 35.27], [0.03, 4.97, 32.9], [1.6, 3.22, 30.38], [0.0, 5.09, 28.16]], "relaxed_positions_A": [[3.2, 0.0, 7.15], [3.2, 3.36, 8.58], [1.6, 6.72, 8.31], [1.6, 2.11, 8.32], [1.6, 4.6, 8.32], [0.0, 6.72, 9.76], [3.2, 3.36, 10.58], [3.2, 6.72, 11.81], [1.6, 3.36, 11.89], [1.6, 5.4, 11.85], [1.6, 1.31, 11.85], [0.0, 3.36, 13.15], [0.0, 0.0, 13.9], [0.0, 3.36, 15.21], [1.6, 0.0, 15.21], [1.6, 2.05, 15.21], [1.6, 4.67, 15.21], [0.0, 0.0, 16.51], [0.0, 3.36, 17.26], [0.0, 0.0, 18.57], [1.6, 3.36, 18.57], [1.6, 5.41, 18.57], [1.6, 1.31, 18.57], [0.0, 3.36, 19.87], [0.0, 0.0, 20.62], [3.2, 3.36, 21.91], [1.6, 6.72, 21.93], [1.6, 2.05, 21.94], [1.6, 4.67, 21.92], [3.2, 6.7, 23.25], [0.0, 3.4, 23.96], [0.0, 0.02, 25.3], [1.6, 3.37, 25.24], [1.6, 5.41, 25.34], [1.6, 1.34, 25.24], [0.0, 3.34, 26.62], [0.02, 1.64, 37.93], [1.62, 6.68, 35.54], [0.02, 1.64, 33.17], [1.62, 6.63, 30.79], [0.0, 1.49, 28.13], [0.02, 5.0, 37.93], [1.62, 3.32, 35.54], [0.02, 5.0, 33.17], [1.6, 3.22, 30.51], [0.0, 5.05, 28.2]], "largest_force_eV_per_A": 0.017}, "notes_on_the_results": {"known_limit": "Against measurements of liquid metals on crystals with a gap, this method's works of separation did worse than predicting no change. They are those of ideal, clean faces, and can be many times the measured ones, above all on diamond, SiC and nitrides. ", "warnings": ["The Fermi level has reached r²SCAN's own conduction band, whose carriers hold it back, so the barriers are less sure. The edges are read just behind the relaxed atoms.", "A negative barrier's size isn't reliable, since the edges were corrected after the charge had settled, and the k-mesh misses the band's extremum. It means that there is little or no barrier, and that the other is about the gap.", "The calculated cell of In differs in shape from its measured one by over 5%, so the fit and the strains may not be the real crystal's."]}, "run_times": ["structure search with the learned potential PET-MAD and D3 (46 atoms): 229 s on 16 vCPUs (AMD EPYC).", "r²SCAN+rVV10 potentials and edges of a bulk crystal in our DFT code (6 atoms): 6 s on 16 vCPUs (Intel Xeon).", "HSE06 band edges of a bulk crystal in our DFT code (6 atoms): 5 s on 16 vCPUs (AMD EPYC).", "r²SCAN+rVV10 relaxation of a slab in our DFT code, 3 runs (10 to 46 atoms): 24 to 165 s each on 16 vCPUs (AMD EPYC, Intel Xeon).", "r²SCAN+rVV10 single point of a slab in our DFT code, 3 runs (10 to 46 atoms): 13 to 82 s each on 16 vCPUs (AMD EPYC)."]}